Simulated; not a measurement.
{"formula": "GaUF6", "space_group": "Fm-3m", "property": "band gap", "method": {"name": "HSE06, without phonons or spin–orbit coupling", "program": "dft", "known_error": "We have no test on such magnets, and in our tests on four magnetic dioxides of actinides HSE06 missed the measured gap by 0.3 eV on average."}, "notes": ["Whether the gap is direct is judged in the zone of the magnetic cell, which is twice as large as the crystal's primitive cell and folds its bands.", "Spin–orbit coupling, which is left out, splits a partly filled f shell, and may change this gap markedly.", "The remaining notes are on the crystal's structure and ground state.", "The ground state's moments on uranium are the spins alone, without the orbital moments that spin–orbit coupling brings. The real moments on uranium, and their order, may be quite different, or they may vanish.", "r²SCAN+U can choose the wrong magnetic order, or give one to a crystal that really has none."], "structure": {"cell": {"a": 9.291}, "sites": [["Ga", "4a", 0, 0, 0], ["U", "4b", 0.5, 0.5, 0.5], ["F", "24e", 0.2756, 0, 0]], "relaxed_in": "r²SCAN+U (U = 1 eV on uranium)", "starting_structure": "a calculated one from the Alexandria database"}, "values": {"band_gap_eV": 3.52, "gap_type": "direct", "least_direct_gap_eV": 3.52, "band_gap_with_spin_orbit_eV": null, "sizes_of_the_largest_moments_within_atomic_spheres_μB": {"U": 0.87}}, "ground_state": {"method": "r²SCAN+U", "program": "dft", "energy_above_hull_meV_per_atom": 281, "band_gap_eV": 2.83, "band_gap_with_spin_orbit_eV": 2.59, "magnetic_order": "antiferromagnetic"}, "notes_on_the_results": {"notes": ["HSE06 with spin–orbit coupling isn't set up here for magnets. The change that the coupling makes in r²SCAN+U would leave a gap of 3.28 eV, but what it does to this partly filled shell there needn't hold in HSE06."]}, "run_times": {"this_property": ["HSE06 single point with band energies, 2 runs (16 atoms, 25 k-points, bands at 3 k-points, spin-polarised): 2.4 to 4.3 min each on 16 vCPUs (Intel Xeon).", "PBEsol+U single point, 2 runs (16 atoms, 16 k-points, spin-polarised): 10 to 11 s each on 4 vCPUs (Intel Xeon).", "PBEsol+U search for the lowest filling of the orbitals (16 atoms, 16 k-points, spin-polarised, light settings): 36 s on 4 vCPUs (Intel Xeon).", "Together these used 1.8 vCPU-hours."]}}